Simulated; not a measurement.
{"formula": "Nb3Rh4Cu", "space_group": "Pmma", "property": "electric field gradients and quadrupole couplings", "method": {"name": "r²SCAN", "program": "dft", "known_error": "In our tests on 74 crystals, 83 quadrupole couplings of various elements lay typically 10% from the measured ones, and within 25% four times in five, though small ones can be far off."}, "notes": ["The gradients are for atoms at rest. Vzz is the tensor's principal value of largest size. A coupling is the size of eQVzz/h, for the isotope's tabulated quadrupole moment Q (Stone, IAEA, INDC(NDS)-0833, 2021). A site's number counts its element's sites in the structure's order."], "values": {"sites": {"Nb1": {"Vzz_1e21_V_per_m2": 4.02, "asymmetry": 0.6, "isotope": "93Nb", "quadrupole_coupling_size_MHz": 31.1, "highest_NQR_line_MHz": 5.03}, "Nb2": {"Vzz_1e21_V_per_m2": -0.37, "asymmetry": 0.49, "isotope": "93Nb", "quadrupole_coupling_size_MHz": 2.87, "highest_NQR_line_MHz": 0.468}, "Nb3": {"Vzz_1e21_V_per_m2": -2.16, "asymmetry": 0.49, "isotope": "93Nb", "quadrupole_coupling_size_MHz": 16.7, "highest_NQR_line_MHz": 2.72}, "Rh1": {"Vzz_1e21_V_per_m2": 6.31, "asymmetry": 0.06}, "Rh2": {"Vzz_1e21_V_per_m2": 6.66, "asymmetry": 0.09}, "Cu": {"Vzz_1e21_V_per_m2": -1.67, "asymmetry": 0.46, "Vzz_axis": "at 36° to its shortest bond (to Rh)", "isotope": "63Cu", "quadrupole_coupling_size_MHz": 8.87, "highest_NQR_line_MHz": 4.59}}}, "structure": {"cell": {"a": 8.95, "b": 5.63, "c": 4.737}, "sites": [["Nb", "2a", 0, 0, 0], ["Nb", "2e", 0.25, 0, 0.3874], ["Nb", "2f", 0.25, 0.5, 0.3384], ["Rh", "4h", 0, 0.2552, 0.5], ["Rh", "4k", 0.25, 0.2586, 0.8641], ["Cu", "2b", 0, 0.5, 0]], "relaxed_in": "r²SCAN", "starting_structure": "a calculated one from the Alexandria database"}, "ground_state": {"method": "r²SCAN", "program": "dft", "energy_above_hull_meV_per_atom": 29, "magnetic_order": "none"}, "notes_on_the_results": {"notes": ["By Löwdin's projections, Cu's d orbitals hold 9.67 electrons, and dxy + dx²−y² − (dxz + dyz)/2 − dz² is 0.00, with z along the axis of Vzz. These counts move charge from anions to cations, so they compare only between sites with like neighbours, and to about 0.03 electron. A positive imbalance makes Vzz more positive, but uneven p orbitals, which aren't counted, often outweigh it.", "At Nb1, Nb2, Nb3, Rh1 and Rh2, a coarser mesh of k-points may change the gradient by up to a quarter, or by 0.04 × 10²¹ V/m² where it is small."]}, "run_times": {"this_property": ["r²SCAN single point with electric field gradients, 2 runs (16 atoms): 32 s (392 k-points) and 52 s (792 k-points) on 16 vCPUs (Intel Xeon).", "r²SCAN single point (16 atoms, 392 k-points): 42 s on 16 vCPUs (Intel Xeon).", "Together these used 34 vCPU-minutes."]}}